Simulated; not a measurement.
{"formula": "IrSn", "space_group": "P6_3/mmc", "property": "vacancy", "of": {"defect": "Ir vacancy", "charge": 0}, "method": {"name": "r²SCAN supercell, relaxed in a fixed cell", "program": "dft", "known_error": "In 25 pure metals the vacancy's energy was 0.3 eV from the measured one on average and up to 1.1 eV off; no alloy or metallic compound was checked, and of magnetic compounds only two oxides, whose O vacancies were 0.3 and 0.9 eV too high."}, "notes": ["It is in a supercell of 48 atoms that repeats every 9.8 Å.", "In the compound the chemical potential of Ir is at most its element's, and wherever it is lower, the vacancy costs less by as much.", "The values leave out spin–orbit coupling."], "structure": {"cell": {"a": 3.989, "c": 5.634}, "sites": [["Ir", "2a", 0, 0, 0], ["Sn", "2c", "1/3", "2/3", 0.25]], "relaxed_in": "r²SCAN", "starting_structure": "a measured one from the Crystallography Open Database"}, "values": {"formation_energy_with_its_atom_put_in_its_element_eV": 0.64, "the_same_with_no_atom_moved_eV": 0.84, "element_as": "fcc Ir (space group Fm-3m)", "change_of_net_moment_muB": 0.0}, "ground_state": {"method": "r²SCAN", "program": "dft", "energy_above_hull_meV_per_atom": 0, "magnetic_order": "none"}, "notes_on_the_results": {"notes": ["Relaxing moves the nearest atoms: 6 Sn by 0.05 Å inwards on average; 2 Ir by 0.04 Å outwards on average.", "A learned potential (PET-OMat) gave DFT its first guess, and found no other low minimum by pushing the atoms around this vacancy."]}, "run_times": {"this_property": ["The learned potential PET-OMat, relaxations of a supercell with a vacancy (47 atoms, 1 defect position): 25 s on 16 vCPUs (AMD EPYC).", "r²SCAN relaxation in a fixed cell, 2 runs (3×3×3 k-mesh, 4 steps): 97 s (48 atoms) and 2.6 min (47 atoms) on 16 vCPUs (AMD EPYC).", "r²SCAN single point, 5 runs: from 21 s (4 atoms, 2,100 k-points) to 97 s (47 atoms, 175 k-points) on 16 vCPUs, summing to 4.8 min.", "r²SCAN single point (4 atoms, 324 k-points): 4 s on 4 vCPUs (AMD EPYC).", "Together these used 2.5 vCPU-hours.", "Its runs, timed or not, include those on the perfect crystal, but not any shared ones behind its element's energy."]}}